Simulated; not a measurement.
{"formula": "Ba2ZnMoO6", "space_group": "Fm-3m", "property": "point defect", "of": {"defect": "O vacancy"}, "method": {"name": "HSE06 supercell at one k-point, with the atoms held where r²SCAN left them after a search in PBEsol, and corrected for its size", "program": "VASP 6.6.1, with our DFT code for the band gap and the permittivities, and pydefect 0.10.1 for the correction", "known_error": "Seven anion vacancies' levels were 0.5 eV from measured ones on average."}, "notes": ["Charges from +2 to 0 were calculated, in a supercell of 60 atoms whose images lie 9.9 Å apart. There, at one mean-value k-point, away from Γ, VASP relaxed seven defect structures with PBEsol, and then, with r²SCAN, the best at each charge that the defect held. A relaxation stops, often at its first step in the second functional, once it is predicted to gain under 4 meV more in the first or 8 meV in the second, and that gain is counted. One that runs out of steps may have up to 50 meV left. The size correction (after Kumagai and Oba) uses a static permittivity of 39.", "In such a compound of Mo, HSE06's gap may be too wide as well as too narrow, and the levels' depths err with it.", "The remaining notes are on the crystal's structure and ground state.", "The gap in r²SCAN is typically 20 to 30% too narrow, by our tests."], "caution": "Some of these results are doubtful; see the notes after them.", "values": {"host_band_gap_eV": 3.62, "stable_charges": null, "transition_levels": [{"charges": "+2/+1", "above_valence_band_eV": null, "below_conduction_band_eV": null}, {"charges": "+1/0", "above_valence_band_eV": null, "below_conduction_band_eV": null}]}, "structure": {"cell": {"a": 8.111}, "sites": [["Ba", "8c", 0.25, 0.25, 0.25], ["Zn", "4a", 0, 0, 0], ["Mo", "4b", 0.5, 0.5, 0.5], ["O", "24e", 0.2626, 0, 0]], "relaxed_in": "r²SCAN", "starting_structure": "a calculated one from the Materials Cloud three-dimensional crystals database, as copied in the data set Massive Atomic Diversity"}, "ground_state": {"method": "r²SCAN", "program": "our DFT code", "energy_above_hull_meV_per_atom": 0, "magnetic_order": "none"}, "notes_on_the_results": {"notes": ["VASP then ran HSE06 on two of the defect's structures and on the perfect cell, with the atoms held. Those are the states that were stable in r²SCAN or might become so, and the hybrid hasn't tested any other charge. The valence-band top is the perfect cell's highest level, moved by r²SCAN's step from its k-point to the true top, and the gap of 3.6 eV is HSE06's by our DFT code.", "As the Fermi level rises through the gap, the defect's charge seems to go from +2 to +1, then 0. (+2/+1) isn't settled: at a charge of +1, the study in r²SCAN, with self-interaction taken out, traps its electron, and the hybrid binds it less than that study does, and by under 0.6 eV if at all, on a structure from that study. (+1/0) isn't settled: at a charge of +1, the study in r²SCAN, with self-interaction taken out, traps its electron, and the hybrid binds it less than that study does, and by under 0.6 eV if at all, on a structure from that study. It isn't known whether the defect can turn negative.", "Counting from the valence-band top, the study from r²SCAN's energies, in the same gap, has (+2/+1) at 2.77 eV; (+1/0) not settled. That study's energy at a charge of +1 isn't plain r²SCAN's, whose self-interaction tends to spread a carrier. The trapped electron's energy is taken from its orbital, as calculated in the same structure without that carrier.", "At a charge of +2, its nearest Mo (at first 1.93 Å away) moves about 0.25 Å outwards, and its nearest Zn (at first 2.13 Å away) moves about 0.15 Å outwards.", "With self-interaction taken out, the study in r²SCAN traps an electron 0.85 eV from the conduction-band bottom, at a charge of +1. Methods can differ by half an eV or more on such a carrier, even on one structure.", "These further numbers aren't settled. A state at a charge of +1 isn't counted, since a carrier is bound less than in r²SCAN with its self-interaction taken out. If it is counted, then by HSE06's own states, at +2 and +1, (+2/+1) lies 0.53 eV below the conduction-band bottom."]}, "run_times": {"this_property": ["Our DFT code, r²SCAN single point (10 atoms, 4×4×4 k-mesh): 4 s on 4 vCPUs (Intel Xeon 6975P-C).", "Our DFT code, HSE06 single point with band energies (10 atoms, 4×4×4 k-mesh, bands at 2 k-points): 24 s on 16 vCPUs (AMD EPYC).", "Our DFT code, r²SCAN single point with band energies (10 atoms, 5×5×5 k-mesh, bands at 4 k-points): 4 s on 4 vCPUs (AMD EPYC).", "Our DFT code, r²SCAN DFPT Γ-point phonons, permittivity and Born charges with their ground state (10 atoms, 5×5×5 k-mesh, further k-points of its own for the field's response): 19 s on 16 vCPUs (AMD EPYC).", "pydefect, finite-size charge corrections, 10 runs: 2 to 3 s each on 4 vCPUs (AMD EPYC), summing to 21 s.", "Its runs, timed or not, include those on the perfect crystal, and the semilocal search for the defect's structures."]}}